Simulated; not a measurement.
{"material": "amorphous SiO₂/largely crystalline HfO₂ with an oxide layer of 50% La and 50% Pm", "family": "dipole layers between amorphous silica and largely crystalline hafnia", "design": {"dopant": "La", "codopant": "Pm", "share": 50}, "added_cations_1e14_per_cm2": {"La": 3.63, "Pm": 3.63}, "method": "Learned potentials made this structure. NEP89 quenched the two films, and PET-MAD relaxed them, and then, with every mass set to 25 u, melted the middle of the stack at 5000 K, held it at 3200 K for 4.5 ps, cooled it to 1400 K in 9 ps and then to 100 K, and relaxed it. r²SCAN in our DFT code at 500 eV (PAW, Γ point, dipole correction) then relaxed it for up to 12 steps, towards 0.12 eV/Å. Atoms tagged 0 stayed where the potentials put them, and those tagged 2 moved as one body. The undoped stacks' and crystalline oxides' values were calculated beforehand in our DFT code, with the same PAW files. A threshold shift is the vacuum step of a blank, which is the same stack with a layer of HfO₂, less this stack's. The learned potential is poor for open 4f shells, so it melted La in place of Pm, and only the DFT relaxation tells the two apart. There Pm is trivalent, with its 4f electrons held in the core, so their levels are left out of the gap.", "check_against_measurements": "This method missed its check: for six elements, differences between mean shifts were 0.32 V off, where 0.25 was allowed and predicting no change gives 0.44. That supports a large change's direction, and not its size. The other quantities are unchecked. No measured shift was compared for Pm.", "limits": "There is no silicon channel, gate metal or fixed charge, and the layer was put at the interface by hand. The potentials have no explicit long-range electrostatics. PET-MAD's energies favour large dipoles more than r²SCAN's do, so it probably exaggerates differences between layers. The slab's free faces can set its gap. The melt's height is fixed by an assumed volume for each oxide, which the added thickness mostly repeats.", "note": "This is one small glass. Its step scatters from glass to glass by 0.6 to 1.2 V, depending on the layer, so only the mean of many is a prediction. A state's shares are as our DFT code divides it among the atoms, and another division would give other shares.", "caution": "Some of these results are doubtful; see the notes after them.", "zero_of_the_shifts": "The blank only adds HfO₂ to HfO₂, which should shift nothing, yet its vacuum step lies 0.26 ± 0.05 V from that of the stack with no layer, for an unknown cause. So the zero of these shifts is unsure by about that much, and those from the blank were mostly more negative than the measured ones.", "threshold_shift_of_all_cells_V": {"mean": -0.675, "standard_error": 0.064, "cells": 128, "mean_from_the_stack_with_no_layer": -0.411}, "r2SCAN": {"vacuum_step_hafnia_less_silica_eV": -0.814, "slab_gap_eV": 4.507, "highest_filled_state_shares": {"Si": 0.0, "O": 0.94, "Hf": 0.02, "Pm": 0.01, "La": 0.02}, "lowest_empty_state_shares": {"Si": 0.0, "O": 0.39, "Hf": 0.56, "Pm": 0.0, "La": 0.04}, "threshold_shift_V": -0.591, "largest_force_left_eV_per_angstrom": 0.57, "dopants": {"La": {"effective_coordination_number": 5.3, "oxygen_bond_angstrom": 2.412, "share_of_its_oxygens_on_Si": 0.3, "share_of_its_oxygens_on_Hf": 0.7}, "Pm": {"effective_coordination_number": 5.25, "oxygen_bond_angstrom": 2.338, "share_of_its_oxygens_on_Si": 0.3, "share_of_its_oxygens_on_Hf": 0.65}}, "Si_O_Si_bridges": 43, "oxygens_on_one_Si": 10, "O_O_bonds": 0}, "structure_from_the_learned_potentials": {"cell_angstrom": [10.5, 10.5, 29.0], "elements": "Si O Si O O Si Si O Si O O O O Si O Si O O O O Si O Si O O Si Si Si O O O O Si O O Si O O O Si O O O Si O Si O O O O O O O Si Si O O O O O O O Si Si Si O Si O O Si O O O Hf O O O Hf Hf O Hf O O O O O O O O O O Hf O O O Hf O O O Hf O O O O O Hf O O O Hf O Hf O Hf Hf O Hf O O O O O Hf Hf O Hf Hf O O O Hf O Hf Hf O O Hf O O O Hf O Hf Hf O Pm La O O O O Pm La La O Pm Pm O O O O O O La", "tags": "00001100011011111111101000011110101011010100110101001100111000000000110012211121221212212221111111212211222122122122121112221111221221122122211111111111111111111111", "positions_angstrom": [[4.75, 7.036, 8.43], [2.42, 5.132, 5.684], [0.911, 1.338, 5.949], [9.968, 1.146, 5.18], [8.476, 3.398, 11.002], [7.246, 5.573, 9.074], [4.015, 5.354, 6.061], [6.361, 6.863, 8.64], [9.177, 10.267, 5.613], [10.142, 7.649, 9.57], [4.136, 4.954, 16.474], [8.077, 5.046, 7.782], [4.202, 3.974, 13.028], [3.517, 0.711, 10.442], [6.435, 4.304, 9.741], [9.456, 6.887, 10.822], [2.37, 4.504, 10.441], [10.187, 5.526, 11.529], [4.453, 0.783, 9.122], [1.996, 8.804, 9.354], [1.528, 4.739, 9.122], [4.184, 5.686, 7.67], [2.997, 8.321, 10.555], [8.884, 2.545, 7.894], [4.571, 6.675, 5.273], [6.017, 2.934, 6.036], [1.333, 4.062, 6.277], [0.376, 3.886, 15.298], [2.256, 7.638, 11.798], [0.557, 4.54, 13.848], [3.645, 9.718, 11.11], [9.097, 10.41, 7.253], [9.54, 9.51, 12.666], [2.568, 8.235, 5.292], [3.943, 1.724, 11.604], [8.727, 3.839, 6.921], [1.949, 1.028, 10.186], [6.85, 1.602, 9.671], [7.56, 3.459, 5.832], [9.98, 3.951, 10.903], [10.188, 4.301, 6.284], [4.886, 1.674, 14.103], [1.618, 2.688, 5.443], [0.97, 7.788, 8.645], [1.589, 6.3, 8.68], [0.48, 1.122, 10.846], [4.386, 8.223, 7.369], [1.592, 4.506, 16.224], [6.209, 0.022, 7.288], [9.839, 0.856, 9.713], [0.701, 8.116, 7.11], [10.209, 9.089, 5.092], [10.46, 4.252, 9.399], [4.793, 2.506, 12.719], [6.171, 10.5, 5.658], [0.667, 1.459, 7.548], [8.116, 6.196, 10.285], [6.277, 2.758, 12.019], [4.124, 7.353, 9.887], [5.818, 1.536, 5.197], [7.659, 10.104, 5.082], [1.819, 3.884, 7.799], [4.148, 8.184, 5.747], [5.887, 1.155, 8.398], [1.2, 8.951, 5.806], [4.926, 4.071, 5.644], [9.696, 1.158, 8.138], [5.078, 9.391, 5.157], [3.725, 8.083, 16.729], [6.974, 2.989, 10.558], [1.77, 10.483, 5.818], [5.759, 2.565, 7.607], [4.426, 7.556, 19.575], [4.381, 2.447, 23.493], [0.38, 9.45, 21.905], [9.739, 4.352, 19.684], [3.787, 6.617, 14.276], [5.612, 9.307, 19.847], [7.047, 7.697, 22.39], [9.713, 7.55, 20.023], [4.383, 5.945, 23.492], [3.238, 0.697, 23.915], [8.955, 9.673, 19.02], [5.68, 7.695, 23.863], [1.37, 2.406, 17.991], [0.383, 5.949, 21.905], [5.631, 9.449, 21.907], [6.596, 9.263, 18.115], [0.428, 4.196, 23.86], [8.157, 2.447, 22.102], [8.159, 5.947, 22.1], [5.451, 1.944, 16.065], [6.916, 7.661, 20.278], [6.624, 2.135, 17.872], [6.672, 0.567, 20.176], [2.819, 4.009, 17.88], [8.331, 0.021, 12.924], [1.203, 9.606, 18.064], [8.487, 4.197, 23.913], [0.442, 6.001, 19.52], [5.628, 2.448, 21.906], [3.239, 7.698, 23.914], [3.949, 10.107, 19.119], [1.674, 7.882, 20.18], [0.378, 2.446, 21.902], [9.632, 2.446, 23.489], [3.236, 4.198, 23.918], [4.268, 4.514, 19.215], [5.678, 4.196, 23.862], [9.635, 9.446, 23.493], [1.157, 0.725, 20.303], [9.632, 5.946, 23.49], [0.431, 0.698, 23.862], [2.782, 6.42, 16.04], [1.796, 4.197, 22.389], [2.909, 9.448, 22.103], [0.222, 9.419, 19.858], [5.631, 5.946, 21.905], [6.759, 4.208, 20.208], [9.335, 0.538, 16.462], [3.974, 2.401, 17.38], [8.489, 0.699, 23.917], [4.383, 9.447, 23.492], [7.046, 0.697, 22.391], [9.638, 6.262, 17.881], [7.9, 0.502, 17.927], [5.639, 5.868, 19.747], [1.716, 4.162, 19.997], [2.906, 2.448, 22.104], [2.91, 5.946, 22.103], [2.918, 8.438, 18.556], [5.679, 0.699, 23.864], [1.795, 0.696, 22.388], [8.259, 7.685, 18.568], [2.069, 6.279, 18.104], [8.158, 9.447, 22.109], [1.798, 7.697, 22.389], [1.259, 7.224, 15.056], [8.489, 7.694, 23.916], [0.43, 7.698, 23.861], [7.045, 4.197, 22.389], [9.393, 4.314, 15.848], [0.848, 0.824, 16.764], [0.313, 2.576, 19.767], [2.116, 0.085, 15.541], [8.196, 4.119, 18.007], [8.519, 1.618, 14.546], [0.29, 2.633, 11.509], [9.201, 1.898, 18.771], [0.354, 2.253, 15.259], [0.293, 10.398, 11.932], [6.176, 8.525, 15.904], [9.461, 6.836, 15.278], [2.044, 9.087, 13.924], [8.344, 8.261, 16.616], [2.291, 5.341, 12.551], [5.611, 5.163, 14.589], [9.216, 8.061, 11.917], [6.715, 0.381, 15.953], [6.823, 6.17, 18.12], [10.221, 9.055, 14.05], [7.094, 6.847, 14.678], [6.76, 3.228, 15.397], [5.088, 2.285, 19.639]]}, "structure_after_r2SCAN": {"cell_angstrom": [10.5, 10.5, 29.0], "elements": "Si O Si O O Si Si O Si O O O O Si O Si O O O O Si O Si O O Si Si Si O O O O Si O O Si O O O Si O O O Si O Si O O O O O O O Si Si O O O O O O O Si Si Si O Si O O Si O O O Hf O O O Hf Hf O Hf O O O O O O O O O O Hf O O O Hf O O O Hf O O O O O Hf O O O Hf O Hf O Hf Hf O Hf O O O O O Hf Hf O Hf Hf O O O Hf O Hf Hf O O Hf O O O Hf O Hf Hf O Pm La O O O O Pm La La O Pm Pm O O O O O O La", "tags": "00001100011011111111101000011110101011010100110101001100111000000000110012211121221212212221111111212211222122122122121112221111221221122122211111111111111111111111", "positions_angstrom": [[4.75, 7.036, 8.43], [2.42, 5.132, 5.684], [0.911, 1.338, 5.949], [9.968, 1.146, 5.18], [8.576, 3.434, 10.82], [7.252, 5.575, 9.082], [4.015, 5.354, 6.061], [6.361, 6.863, 8.64], [9.177, 10.267, 5.613], [10.151, 7.562, 9.537], [5.129, 5.019, 16.118], [8.077, 5.046, 7.782], [4.696, 4.016, 12.939], [3.591, 0.77, 10.588], [6.455, 4.282, 9.722], [9.444, 6.904, 10.84], [2.588, 4.512, 10.36], [10.12, 5.565, 11.62], [4.507, 0.85, 9.242], [1.967, 8.848, 9.347], [1.658, 4.785, 9.117], [4.184, 5.686, 7.67], [2.997, 8.334, 10.504], [8.884, 2.545, 7.894], [4.571, 6.675, 5.273], [6.017, 2.934, 6.036], [1.333, 4.062, 6.277], [1.331, 3.964, 15.216], [2.338, 7.54, 11.71], [1.302, 4.814, 13.828], [3.638, 9.708, 11.123], [9.097, 10.41, 7.253], [9.806, 9.367, 12.774], [2.568, 8.235, 5.292], [4.093, 1.617, 11.86], [8.727, 3.839, 6.921], [2.033, 1.148, 10.331], [6.988, 1.559, 9.546], [7.56, 3.459, 5.832], [10.049, 4.046, 10.92], [10.188, 4.301, 6.284], [5.426, 1.792, 14.206], [1.618, 2.688, 5.443], [0.97, 7.788, 8.645], [1.703, 6.348, 8.661], [0.518, 1.218, 10.893], [4.386, 8.223, 7.369], [2.556, 4.631, 16.073], [6.209, 0.022, 7.288], [9.923, 0.921, 9.72], [0.701, 8.116, 7.11], [10.209, 9.089, 5.092], [10.597, 4.366, 9.457], [5.14, 2.477, 12.777], [6.171, 10.5, 5.658], [0.667, 1.459, 7.548], [8.088, 6.225, 10.303], [6.502, 2.556, 11.876], [4.159, 7.391, 9.874], [5.818, 1.536, 5.197], [7.659, 10.104, 5.082], [1.819, 3.884, 7.799], [4.148, 8.184, 5.747], [5.887, 1.155, 8.398], [1.2, 8.951, 5.806], [4.926, 4.071, 5.644], [9.696, 1.158, 8.138], [5.078, 9.391, 5.157], [4.837, 8.173, 16.434], [7.093, 2.943, 10.437], [1.77, 10.483, 5.818], [5.759, 2.565, 7.607], [5.555, 7.739, 19.338], [5.552, 2.638, 23.263], [1.551, 9.642, 21.675], [10.917, 4.543, 19.602], [4.349, 6.682, 13.894], [6.723, 9.475, 19.594], [8.217, 7.888, 22.16], [10.845, 7.759, 19.786], [5.554, 6.137, 23.262], [4.408, 0.889, 23.685], [10.11, 9.882, 18.736], [6.85, 7.887, 23.632], [2.384, 2.552, 17.743], [1.553, 6.14, 21.674], [6.802, 9.641, 21.676], [7.714, 9.432, 17.866], [1.598, 4.388, 23.629], [9.327, 2.638, 21.871], [9.33, 6.138, 21.869], [6.41, 2.289, 15.912], [8.057, 7.875, 20.054], [7.745, 2.568, 17.643], [7.823, 0.759, 19.857], [3.842, 4.166, 17.713], [8.649, -0.347, 13.59], [2.341, 9.788, 17.844], [9.658, 4.388, 23.682], [1.557, 6.206, 19.308], [6.799, 2.639, 21.676], [4.41, 7.889, 23.684], [5.073, 10.255, 18.84], [2.824, 8.07, 19.939], [1.548, 2.637, 21.672], [10.803, 2.637, 23.259], [4.407, 4.389, 23.687], [5.416, 4.743, 18.927], [6.849, 4.387, 23.632], [10.806, 9.637, 23.263], [2.304, 0.906, 20.085], [10.802, 6.137, 23.26], [1.601, 0.889, 23.632], [3.734, 6.551, 15.837], [2.966, 4.388, 22.159], [4.08, 9.639, 21.872], [1.365, 9.603, 19.62], [6.802, 6.138, 21.675], [7.893, 4.403, 20.018], [10.315, 0.762, 16.307], [4.998, 2.551, 17.329], [9.66, 0.89, 23.687], [5.554, 9.639, 23.261], [8.216, 0.888, 22.161], [10.722, 6.373, 17.708], [8.903, 0.783, 17.85], [6.76, 6.073, 19.52], [2.9, 4.283, 19.739], [4.077, 2.639, 21.874], [4.08, 6.137, 21.872], [4.056, 8.602, 18.268], [6.85, 0.89, 23.634], [2.966, 0.888, 22.157], [9.374, 7.888, 18.324], [3.194, 6.41, 17.917], [9.328, 9.639, 21.878], [2.968, 7.888, 22.158], [2.067, 7.439, 15.299], [9.659, 7.886, 23.686], [1.6, 7.89, 23.63], [8.216, 4.388, 22.158], [10.334, 4.181, 15.862], [1.824, 0.956, 16.547], [1.438, 2.735, 19.557], [2.878, 0.122, 15.216], [9.327, 4.335, 18.032], [9.432, 1.84, 14.465], [0.306, 2.72, 11.594], [10.251, 2.122, 18.677], [1.42, 2.366, 14.982], [0.245, 10.573, 12.019], [7.393, 8.876, 15.562], [10.308, 6.706, 15.119], [2.708, 8.991, 13.777], [9.405, 8.359, 16.351], [2.931, 5.365, 12.408], [6.341, 5.345, 14.234], [9.214, 8.171, 11.812], [7.671, 0.75, 15.901], [7.995, 6.308, 17.966], [10.885, 8.65, 13.724], [7.855, 6.936, 14.508], [7.595, 3.449, 14.854], [6.222, 2.56, 19.436]]}, "notes_on_the_results": {"known_limit": "Where our DFT code holds a lanthanide's 4f shell in the core, it uses pslibrary's PAW files with an added f projector. That projector was set by agreement with VASP, so a repeat in VASP isn't wholly independent. "}, "run_times": ["melt and quench of 2 cells with the learned potential PET-MAD, 64 runs (164 atoms): 2,078 to 4,706 s each on 4 vCPUs (AMD EPYC, Intel Xeon).", "r²SCAN relaxation in our DFT code, 128 runs (164 atoms): 149 to 1,070 s each on 16 vCPUs (AMD EPYC, Intel Xeon).", "HSE06 single point in our DFT code, 4 runs (164 atoms): 526 to 915 s each on 16 vCPUs (AMD EPYC, Intel Xeon)."]}